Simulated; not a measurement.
{"material": "amorphous Zr₇₄Si₂₆ oxide", "nominal_atomic_percent": {"O": 66.67, "Si": 8.67, "Zr": 24.67}, "how_its_cells_were_made": "The learned potential PET-MAD-S 1.6 cooled 6 melts of about 102 atoms (starting temperature 3800 to 4300 K) at 84 to 95 K/ps, with its pressure corrected to DFT's, to 45% of their starting temperature, and then to 300 K in a few ps. VASP, in r²SCAN+rVV10 without spin, then relaxed each glass's atoms and volume at 0 K. Springs kept the hot anions from pairing. So fast a quench leaves more disorder than a real glass has, and the composition may really crystallise or unmix.", "cell": "Number 6 of 6. One cell's values scatter about the glass's.", "atoms_in_the_cell": {"O": 68, "Si": 9, "Zr": 25}, "structure": {"method": "A learned potential's quench, last relaxed in r²SCAN+rVV10 by our DFT code.", "cubic_cell_side_angstrom": 10.849, "positions_angstrom": {"O": [[3.05, 10.4, 4.13], [10.75, 8.06, 10.51], [1.78, 4.2, 10.26], [1.84, 8.54, 8.73], [4.31, 0.12, 8.05], [9.03, 4.82, 8.28], [1.2, 1.52, 5.27], [7.58, 10.33, 6.45], [1.76, 0.81, 7.79], [9.21, 4.45, 3.0], [6.5, 5.03, 7.25], [8.24, 7.52, 6.77], [2.9, 8.56, 1.72], [4.4, 9.27, 10.12], [8.28, 4.28, 5.42], [7.52, 2.73, 1.58], [5.36, 9.06, 3.64], [3.21, 9.37, 6.49], [9.61, 2.23, 4.31], [5.38, 7.49, 1.14], [1.9, 8.1, 4.07], [7.1, 0.27, 3.2], [4.2, 4.28, 8.9], [3.3, 6.01, 0.83], [2.95, 1.53, 10.46], [8.05, 6.34, 1.67], [0.54, 6.22, 8.71], [10.39, 9.38, 8.18], [4.99, 0.58, 5.49], [3.04, 5.19, 5.6], [0.47, 6.43, 2.3], [5.45, 4.41, 5.16], [6.8, 2.48, 6.46], [0.06, 4.36, 5.05], [7.02, 4.95, 10.35], [3.35, 2.59, 6.96], [1.14, 3.77, 7.6], [3.17, 6.68, 8.11], [9.9, 0.77, 6.45], [0.37, 2.25, 9.45], [8.18, 8.65, 4.11], [8.71, 0.36, 9.08], [9.12, 2.94, 10.46], [5.51, 2.33, 0.25], [10.53, 10.69, 3.95], [4.12, 0.52, 1.63], [0.58, 10.59, 10.13], [5.52, 6.81, 9.27], [6.26, 1.44, 9.02], [4.26, 6.72, 3.27], [10.22, 5.39, 0.24], [8.09, 7.84, 9.58], [1.25, 7.09, 6.34], [6.5, 10.6, 0.16], [4.86, 7.42, 6.37], [0.18, 3.15, 1.53], [9.14, 0.59, 1.1], [10.57, 9.03, 2.17], [3.02, 3.12, 1.73], [9.82, 6.81, 4.71], [5.44, 4.53, 1.72], [5.37, 2.43, 3.08], [6.3, 9.32, 8.47], [7.11, 6.51, 4.52], [1.55, 0.77, 1.73], [7.86, 8.78, 1.51], [3.27, 2.62, 4.47], [2.08, 4.86, 3.37]], "Si": [[2.93, 1.57, 1.29], [8.37, 7.35, 5.14], [5.93, 2.97, 1.67], [1.6, 7.07, 7.89], [6.81, 4.0, 5.98], [9.48, 3.84, 4.44], [3.84, 7.25, 1.75], [0.5, 9.1, 9.5], [10.51, 1.07, 5.0]], "Zr": [[6.23, 0.73, 7.11], [1.4, 4.73, 1.37], [1.55, 9.67, 2.78], [6.73, 7.54, 2.88], [9.85, 7.36, 1.24], [8.62, 4.41, 1.13], [10.79, 1.5, 0.5], [4.05, 4.16, 3.58], [8.31, 9.27, 7.89], [0.86, 6.36, 4.44], [1.87, 3.51, 5.66], [6.43, 8.64, 10.55], [4.96, 5.23, 10.48], [7.61, 6.02, 8.67], [8.77, 10.22, 2.77], [4.23, 8.67, 8.14], [7.67, 1.48, 10.52], [10.67, 0.68, 8.24], [4.76, 0.46, 10.09], [4.46, 5.49, 6.99], [10.71, 4.43, 9.24], [5.16, 0.33, 3.48], [3.81, 8.37, 4.79], [3.02, 0.61, 6.14], [2.48, 2.79, 8.79]]}}, "density": {"method": "The volume that VASP's r²SCAN+rVV10 gave after the learned potential's quench.", "known_error": "It was 4% from the measured density (root mean square) in 45 oxide glasses and dense films.", "g_per_cm3": 4.71}, "thermal_conductivity": {"method": "Calculated by the harmonic theory of Allen and Feldman, in r²SCAN+rVV10 without spin, by our plane-wave PAW DFT code. That relaxed the cell's atoms again at its volume, to 0.003 eV/Å, and found its force constants by perturbation theory, at 500 eV and Γ. They were interpolated to 4×4×4 wavevectors, with the long-ranged forces of the Born charges. A mode's diffusivity sums its couplings to the others by the heat flux, and we gave that sum's delta function a Gaussian's standard deviation of 1.2 meV, which is four spacings of the lower half of the modes. The modes have Bose–Einstein statistics, and the structure is frozen at every temperature. Anharmonicity, the long free paths of sound waves, any electrons' heat and a film's interfaces are left out.", "known_error": "It usually reads low, and it failed its check on films. For about 55 bulk oxide glasses at room temperature, it gave a median 0.8 of the measured value, and 0.65 to 1.1 for eight in ten. About a quarter of those were measured as diffusivities, which we multiplied by our own heat capacities. For 19 oxide and nitride films the median was 0.8 too, but that range was 0.5 to 1.6, and it predicted the changes between one laboratory's films no better than assuming none. In–Zn and In–Ga–Zn oxides read 0.45 to 0.75, and no oxide of Hf or Zr could be checked. Other temperatures are nearly unchecked, and the cold values can be much lower still, as Si₃N₄'s was at 100 K.", "cautions": ["Some of these results are doubtful; see the notes after them."], "at_300_k_w_per_m_k": 0.944, "along_x_y_and_z_at_300_k_w_per_m_k": [0.981, 0.896, 0.955], "by_temperature_w_per_m_k": {"100 K": 0.464, "150 K": 0.652, "200 K": 0.785, "250 K": 0.878, "300 K": 0.944, "400 K": 1.03, "500 K": 1.07, "600 K": 1.1}, "notes_on_the_results": {"cautions": ["In this cell, some interpolated modes away from Γ are imaginary, and are left out."]}}, "dielectric_response": {"method": "Perturbation theory in r²SCAN+rVV10 by our DFT code, on a shifted 2×2×2 mesh, with the ions' part from the harmonic modes at Γ. One soft mode can dominate that part in a cell.", "known_error": "These weren't themselves checked against measurements. In 356 oxide cells both constants were a median 2% above those of a method in VASP, whose static constant erred by about 25% against measured oxides. That one was 1.6 to 1.8 times too high for five of nine films with much La or Zr, and only 0.4 to 0.6 of the four highest measured constants, those of Nb₂O₅, SrTa₂O₆, LaLuO₃ and a bismuth borate.", "electronic_dielectric_constant": 4.05, "static_dielectric_constant": 19.2, "mean_born_charges_e": {"O": -2.34, "Si": 3.67, "Zr": 5.03}}, "run_times": ["r²SCAN+rVV10 relaxation, perturbation theory with a field and Allen–Feldman sums in our DFT code (102 atoms): 573 s on 16 vCPUs (AMD EPYC)."]}